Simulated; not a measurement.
{"formula": "AlW3O8", "space_group": "P-1", "property": "infrared spectrum", "method": {"name": "r²SCAN+U (U = 3 eV on W), from the harmonic vibrations at Γ and the Born charges, with those charges from Berry phases, and with the electronic permittivity in PBEsol+U (U = 6.2 eV on W)", "program": "dft", "known_error": "In our tests of r²SCAN on 200 measured infrared and Raman lines of 41 crystals, half of the frequencies were within 1.6% and nine in ten within 7%, soft ones worst, but no intensity was compared with a measurement; none of those tests was on a magnet."}, "notes": ["By symmetry, the optical modes are 36Ag, seen in Raman spectra alone; and 33Au, seen in infrared spectra alone.", "Only a few kinds of bond are examined in naming a mode's motion, so it may also stretch others.", "The lines are at their harmonic, transverse frequencies. Stability away from Γ wasn't calculated. Intensities are areas, averaged over directions and for a mole of the formula as it's written. A relative one has the largest as 100, and is null where symmetry forbids the line. Only the main shares of the kinetic energy are given.", "The values leave out spin–orbit coupling.", "The remaining notes are on the crystal's structure and ground state.", "The gap in r²SCAN+U may be too narrow, but a U on Mo or W can also open a gap in a crystal that is really a metal.", "The magnetic orders were compared without spin–orbit coupling, which is strong on W, and can change which is lowest.", "r²SCAN+U can choose the wrong magnetic order, or give one to a crystal that really has none."], "caution": "Some of these results are doubtful; see the notes after them.", "values": {"infrared_active_lines": 33, "strongest_line_cm-1": 553, "its_intensity_km_per_mol": 1956, "total_intensity_km_per_mol": 14836, "highest_polar_longitudinal_frequency_cm-1": 837, "lines": [{"frequency_cm-1": 104, "symmetry": "Ag", "relative_intensity": null, "raman_active": true, "kinetic_energy": "W 90%"}, {"frequency_cm-1": 109, "symmetry": "Au", "relative_intensity": 2, "raman_active": false, "kinetic_energy": "W 88%"}, {"frequency_cm-1": 113, "symmetry": "Ag", "relative_intensity": null, "raman_active": true, "kinetic_energy": "W 91%"}, {"frequency_cm-1": 123, "symmetry": "Au", "relative_intensity": 0, "raman_active": false, "kinetic_energy": "W 89%"}, {"frequency_cm-1": 130, "symmetry": "Ag", "relative_intensity": null, "raman_active": true, "kinetic_energy": "W 93%"}, {"frequency_cm-1": 150, "symmetry": "Ag", "relative_intensity": null, "raman_active": true, "kinetic_energy": "W 89%"}, {"frequency_cm-1": 160, "symmetry": "Ag", "relative_intensity": null, "raman_active": true, "kinetic_energy": "W 92%"}, {"frequency_cm-1": 163, "symmetry": "Au", "relative_intensity": 0, "raman_active": false, "kinetic_energy": "W 86%"}, {"frequency_cm-1": 164, "symmetry": "Ag", "relative_intensity": null, "raman_active": true, "kinetic_energy": "W 84%"}, {"frequency_cm-1": 174, "symmetry": "Ag", "relative_intensity": null, "raman_active": true, "kinetic_energy": "W 70%, O 26%"}, {"frequency_cm-1": 176, "symmetry": "Au", "relative_intensity": 2, "raman_active": false, "kinetic_energy": "W 89%"}, {"frequency_cm-1": 185, "symmetry": "Ag", "relative_intensity": null, "raman_active": true, "kinetic_energy": "W 78%, O 17%"}, {"frequency_cm-1": 191, "symmetry": "Au", "relative_intensity": 2, "raman_active": false, "kinetic_energy": "W 75%, O 21%"}, {"frequency_cm-1": 204, "symmetry": "Au", "relative_intensity": 0, "raman_active": false, "kinetic_energy": "W 89%"}, {"frequency_cm-1": 209, "symmetry": "Ag", "relative_intensity": null, "raman_active": true, "kinetic_energy": "W 89%"}, {"frequency_cm-1": 245, "symmetry": "Ag", "relative_intensity": null, "raman_active": true, "kinetic_energy": "O 80%, W 15%"}, {"frequency_cm-1": 249, "symmetry": "Au", "relative_intensity": 4, "raman_active": false, "kinetic_energy": "O 87%"}, {"frequency_cm-1": 263, "symmetry": "Au", "relative_intensity": 37, "raman_active": false, "kinetic_energy": "O 89%"}, {"frequency_cm-1": 263, "symmetry": "Ag", "relative_intensity": null, "raman_active": true, "kinetic_energy": "O 78%, W 17%"}, {"frequency_cm-1": 276, "symmetry": "Au", "relative_intensity": 45, "raman_active": false, "kinetic_energy": "O 75%, W 22%"}, {"frequency_cm-1": 280, "symmetry": "Ag", "relative_intensity": null, "raman_active": true, "kinetic_energy": "O 73%, W 17%"}, {"frequency_cm-1": 294, "symmetry": "Au", "relative_intensity": 2, "raman_active": false, "kinetic_energy": "O 83%, W 15%"}, {"frequency_cm-1": 299, "symmetry": "Ag", "relative_intensity": null, "raman_active": true, "kinetic_energy": "O 92%"}, {"frequency_cm-1": 308, "symmetry": "Au", "relative_intensity": 33, "raman_active": false, "kinetic_energy": "O 77%, W 17%"}, {"frequency_cm-1": 322, "symmetry": "Ag", "relative_intensity": null, "raman_active": true, "kinetic_energy": "O 68%, Al 26%"}, {"frequency_cm-1": 329, "symmetry": "Ag", "relative_intensity": null, "raman_active": true, "kinetic_energy": "O 70%, Al 26%"}, {"frequency_cm-1": 337, "symmetry": "Au", "relative_intensity": 13, "raman_active": false, "kinetic_energy": "O 83%"}, {"frequency_cm-1": 346, "symmetry": "Ag", "relative_intensity": null, "raman_active": true, "kinetic_energy": "O 96%"}, {"frequency_cm-1": 364, "symmetry": "Au", "relative_intensity": 46, "raman_active": false, "kinetic_energy": "O 71%, Al 18%"}, {"frequency_cm-1": 368, "symmetry": "Au", "relative_intensity": 15, "raman_active": false, "kinetic_energy": "O 80%, Al 16%"}, {"frequency_cm-1": 380, "symmetry": "Au", "relative_intensity": 3, "raman_active": false, "kinetic_energy": "O 68%, Al 24%"}, {"frequency_cm-1": 385, "symmetry": "Au", "relative_intensity": 19, "raman_active": false, "kinetic_energy": "O 56%, Al 41%"}, {"frequency_cm-1": 386, "symmetry": "Ag", "relative_intensity": null, "raman_active": true, "kinetic_energy": "Al 60%, O 37%"}, {"frequency_cm-1": 395, "symmetry": "Ag", "relative_intensity": null, "raman_active": true, "kinetic_energy": "O 80%"}, {"frequency_cm-1": 404, "symmetry": "Ag", "relative_intensity": null, "raman_active": true, "kinetic_energy": "O 62%, Al 33%"}, {"frequency_cm-1": 413, "symmetry": "Au", "relative_intensity": 8, "raman_active": false, "kinetic_energy": "O 50%, Al 45%"}, {"frequency_cm-1": 424, "symmetry": "Ag", "relative_intensity": null, "raman_active": true, "kinetic_energy": "O 85%", "motion": "stretches W–O"}, {"frequency_cm-1": 425, "symmetry": "Au", "relative_intensity": 37, "raman_active": false, "kinetic_energy": "O 64%, Al 35%"}, {"frequency_cm-1": 442, "symmetry": "Ag", "relative_intensity": null, "raman_active": true, "kinetic_energy": "O 91%"}, {"frequency_cm-1": 445, "symmetry": "Au", "relative_intensity": 15, "raman_active": false, "kinetic_energy": "O 88%", "motion": "stretches W–O"}, {"frequency_cm-1": 453, "symmetry": "Ag", "relative_intensity": null, "raman_active": true, "kinetic_energy": "O 95%", "motion": "stretches W–O"}, {"frequency_cm-1": 464, "symmetry": "Au", "relative_intensity": 5, "raman_active": false, "kinetic_energy": "O 87%"}, {"frequency_cm-1": 467, "symmetry": "Ag", "relative_intensity": null, "raman_active": true, "kinetic_energy": "O 74%, Al 21%"}, {"frequency_cm-1": 475, "symmetry": "Ag", "relative_intensity": null, "raman_active": true, "kinetic_energy": "O 88%"}, {"frequency_cm-1": 477, "symmetry": "Au", "relative_intensity": 9, "raman_active": false, "kinetic_energy": "O 91%"}, {"frequency_cm-1": 486, "symmetry": "Au", "relative_intensity": 24, "raman_active": false, "kinetic_energy": "O 87%", "motion": "stretches W–O"}, {"frequency_cm-1": 498, "symmetry": "Ag", "relative_intensity": null, "raman_active": true, "kinetic_energy": "O 90%"}, {"frequency_cm-1": 511, "symmetry": "Au", "relative_intensity": 90, "raman_active": false, "kinetic_energy": "O 74%, Al 24%", "motion": "stretches Al–O and W–O"}, {"frequency_cm-1": 514, "symmetry": "Ag", "relative_intensity": null, "raman_active": true, "kinetic_energy": "O 84%", "motion": "stretches W–O"}, {"frequency_cm-1": 528, "symmetry": "Ag", "relative_intensity": null, "raman_active": true, "kinetic_energy": "O 90%", "motion": "stretches W–O and Al–O"}, {"frequency_cm-1": 539, "symmetry": "Au", "relative_intensity": 51, "raman_active": false, "kinetic_energy": "O 93%", "motion": "stretches W–O"}, {"frequency_cm-1": 543, "symmetry": "Ag", "relative_intensity": null, "raman_active": true, "kinetic_energy": "O 95%", "motion": "stretches W–O"}, {"frequency_cm-1": 553, "symmetry": "Au", "relative_intensity": 100, "raman_active": false, "kinetic_energy": "O 95%", "motion": "stretches W–O"}, {"frequency_cm-1": 560, "symmetry": "Au", "relative_intensity": 43, "raman_active": false, "kinetic_energy": "O 97%", "motion": "stretches W–O"}, {"frequency_cm-1": 590, "symmetry": "Ag", "relative_intensity": null, "raman_active": true, "kinetic_energy": "O 95%", "motion": "stretches W–O"}, {"frequency_cm-1": 600, "symmetry": "Au", "relative_intensity": 41, "raman_active": false, "kinetic_energy": "O 98%", "motion": "stretches W–O"}, {"frequency_cm-1": 610, "symmetry": "Au", "relative_intensity": 24, "raman_active": false, "kinetic_energy": "O 96%", "motion": "stretches W–O"}, {"frequency_cm-1": 615, "symmetry": "Ag", "relative_intensity": null, "raman_active": true, "kinetic_energy": "O 94%", "motion": "stretches W–O"}, {"frequency_cm-1": 625, "symmetry": "Ag", "relative_intensity": null, "raman_active": true, "kinetic_energy": "O 98%", "motion": "stretches W–O"}, {"frequency_cm-1": 645, "symmetry": "Au", "relative_intensity": 56, "raman_active": false, "kinetic_energy": "O 96%", "motion": "stretches W–O"}, {"frequency_cm-1": 659, "symmetry": "Ag", "relative_intensity": null, "raman_active": true, "kinetic_energy": "O 97%", "motion": "stretches W–O"}, {"frequency_cm-1": 668, "symmetry": "Au", "relative_intensity": 6, "raman_active": false, "kinetic_energy": "O 97%", "motion": "stretches W–O"}, {"frequency_cm-1": 672, "symmetry": "Ag", "relative_intensity": null, "raman_active": true, "kinetic_energy": "O 97%", "motion": "stretches W–O"}, {"frequency_cm-1": 709, "symmetry": "Au", "relative_intensity": 11, "raman_active": false, "kinetic_energy": "O 97%", "motion": "stretches W–O"}, {"frequency_cm-1": 750, "symmetry": "Ag", "relative_intensity": null, "raman_active": true, "kinetic_energy": "O 98%", "motion": "stretches W–O"}, {"frequency_cm-1": 766, "symmetry": "Au", "relative_intensity": 14, "raman_active": false, "kinetic_energy": "O 97%", "motion": "stretches W–O"}, {"frequency_cm-1": 816, "symmetry": "Au", "relative_intensity": 0, "raman_active": false, "kinetic_energy": "O 96%", "motion": "stretches W–O"}, {"frequency_cm-1": 816, "symmetry": "Ag", "relative_intensity": null, "raman_active": true, "kinetic_energy": "O 94%", "motion": "stretches W–O"}, {"frequency_cm-1": 842, "symmetry": "Ag", "relative_intensity": null, "raman_active": true, "kinetic_energy": "O 96%", "motion": "stretches W–O"}]}, "structure": {"cell": {"a": 5.045, "b": 5.528, "c": 9.22, "alpha": 91.32, "beta": 88.79, "gamma": 94.09}, "sites": [["Al", "2i", 0.2584, 0.1575, 0.2521], ["W", "2i", 0.2199, 0.6427, 0.0018], ["W", "2i", 0.2342, 0.6356, 0.4982], ["W", "2i", 0.2681, 0.1343, 0.7516], ["O", "2i", 0.0703, 0.8752, 0.6392], ["O", "2i", 0.0863, 0.8877, 0.135], ["O", "2i", 0.0987, 0.3632, 0.6293], ["O", "2i", 0.1072, 0.3688, 0.1297], ["O", "2i", 0.4091, 0.3628, 0.8894], ["O", "2i", 0.4122, 0.3816, 0.3859], ["O", "2i", 0.4022, 0.8929, 0.3612], ["O", "2i", 0.42, 0.8616, 0.8545]], "relaxed_in": "r²SCAN+U (U = 3 eV on W)", "starting_structure": "a calculated one from the Alexandria database"}, "ground_state": {"method": "r²SCAN+U", "program": "dft", "energy_above_hull_meV_per_atom": 55, "magnetic_order": "antiferromagnetic"}, "notes_on_the_results": {"notes": ["HSE06 gave no electronic permittivity. The response to a field didn't converge with the k-points of our usual mesh, and no finer one was run. So PBEsol stood in for HSE06, with a U of 6.2 eV on W. In our tests PBEsol+U's value was 8 to 34% above HSE06's in seven magnets, and 81% in one with a narrow gap, so it doesn't compare well with another crystal's in HSE06.", "The second strongest line, at 511 cm⁻¹, is 90% as strong as the strongest, so a small error could make them change places.", "The Born charges, as means over directions and each element's atoms, are 3.63 for Al, 5.35 for W and −2.46 for O. A line's dipole needn't follow from the mean Born charges, since their principal values run from 3.24 to 7.77 for W and from −5.04 to −0.92 for O.", "The remaining notes are on the crystal's structure and ground state.", "A U works against bonds between atoms of Mo or W, and favours moments in their place: in our tests with r²SCAN, it removed the pairs of MoO₂'s measured structure, and took the real La₂Mo₂O₇ from 9 to 67 meV per atom above the hull. This crystal has such bonds, so its energy above the hull is probably too high. Here such atoms have moments and lie near enough to bond, so those moments, the structure and any gap may be false."]}, "run_times": {"this_property": ["r²SCAN+U finite-difference Γ-point phonons with their ground state (48 atoms, 48 k-points, spin-polarised): 23 min on one H100 GPU.", "r²SCAN+U single point with Berry-phase polarisation, 50 runs (48 atoms, 112 k-points, spin-polarised): 3.9 to 18 min each on 32 vCPUs, summing to 7.0 h.", "r²SCAN+U single point with Berry-phase polarisation, 23 runs (48 atoms, 112 k-points, spin-polarised): 72 to 82 s each on one H100 GPU, summing to 29 min.", "HSE06 single point, 2 runs (48 atoms, 18 k-points, spin-polarised): 49 to 52 min each on 16 vCPUs.", "HSE06 DFPT permittivity and Born charges with their ground state (48 atoms, 18 k-points, spin-polarised): 3.1 h on 32 vCPUs (Intel Xeon).", "PBEsol+U single point, 3 runs (48 atoms, spin-polarised): from 37 s (20 k-points) to 3.5 min (80 k-points) on 4 vCPUs, summing to 5.3 min.", "PBEsol+U search for the lowest filling of the orbitals (48 atoms, 6 k-points, spin-polarised, light settings): 7.0 min on 4 vCPUs (Intel Xeon 6975P-C).", "PBEsol+U single point with band energies, 2 runs (48 atoms, 80 k-points, spin-polarised): 87 s (bands at 103 k-points) and 1.8 min (bands at 74 k-points) on 16 vCPUs (AMD EPYC).", "PBEsol+U DFPT permittivity and Born charges with their ground state, 2 runs (48 atoms, spin-polarised): 2.2 min (18 k-points) and 11 min (36 k-points, 96-point k-mesh for the field's response in a reduced basis) on one H100 GPU.", "Together these used 352 vCPU-hours and 65 min of an H100."]}}